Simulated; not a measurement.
{"title": "First ligand exchange, on α-cristobalite SiO₂(101) with 4.9 single silanols per nm²: Co(EtCp)₂ binds at O–H and loses EtCp as EtCpH", "sort": "first ligand exchange", "process": "Steps of this sort occur in a precursor's half-cycle of atomic layer deposition. These molecules and this surface are one of many combinations that were calculated for comparison, and need not be a working process.", "equation": "O–H* + Co(EtCp)₂ → O–Co(EtCp)* + EtCpH", "notation": "A star marks what is bound to the surface. EtCp is ethylcyclopentadienyl.", "surface": "α-cristobalite SiO₂(101) with 4.9 single silanols per nm²", "molecules": ["Co(EtCp)₂, bis(ethylcyclopentadienyl)cobalt", "EtCpH, 1-ethylcyclopentadiene"], "series": [{"series": "on α-cristobalite SiO₂(101) with 4.9 single silanols per nm²: M(EtCp)₂ binds at O–H and loses EtCp as EtCpH", "what_changes": "the central atom M", "here": "Co"}, {"series": "on α-cristobalite SiO₂(101) with 4.9 single silanols per nm²: CoL₂ binds at O–H and loses L as HL", "what_changes": "the ligand L", "here": "EtCp"}], "method": {"slab": "The slab was cut from the bulk crystal, with two sheets of tetrahedra. Its lowest layers are held at the bulk's places, and their cut bonds are capped with H. Its top was annealed with the learned potential PET-MAD-S 1.6, and r²SCAN+rVV10 then chose among several forms. The cell has r²SCAN+rVV10's own lattice constants. For this record DFT relaxed all but the 40 held atoms of the slab's 112 (Si₃₂H₁₆O₆₄), in a periodic cell of 12.86 by 12.86 Å at 99° (1.63 nm²) that is 27.5 Å high.", "dft": "Plane-wave PAW DFT in our DFT code, with a cutoff of 540 eV (around which the plane waves fade out), the Γ point alone, Gaussian smearing of 0.01 eV and a dipole correction. Each gas is one molecule in a box, at the same cutoff. Structures were converged on r²SCAN+rVV10's own forces, to 0.03 eV/Å unless a doubt says otherwise, by our optimiser, in which a learned potential only chooses the next point. Each energy is then a single point with a search for lower electronic states, magnetic ones included. The values in HSE06-D3(BJ), rev-vdW-DF2 and RPBE are such single points on r²SCAN+rVV10's structures, and not those methods' own minima or saddles. RPBE has no dispersion term, so can put a state that dispersion binds, as it does a large adsorbed molecule, far too high.", "search": "Paths were searched with the potential PET-MAD (PET-MAD-S 1.6, learned from r²SCAN without spin), with D3(BJ) added. From 16 choices of reacting atoms it relaxed 219 poses with the bonds half made, tried to climb from 32 of them to saddles, and drove the bonds from 20 other starts, and found 47 paths, repeats included. The choices were of these sorts: at an OH bonded to one Si, with that group's own hydrogen; at an OH bonded to one Si, with the proton of a neighbour, an OH bonded to one Si; at an OH bonded to one Si, with that group's own hydrogen, from a start that also touches an OH bonded to one Si. A second learned potential made 192 further searches for saddles and relaxed 200 poses of the adsorbed gas. 4 of the lowest paths were then tried in DFT. The record gives one that runs downhill from the gas if there is one, and otherwise the lowest, preferring those without side reactions. Each saddle has a negative curvature in DFT, and was followed down on both sides. A lower path, or another reaction altogether, may exist. Any barrier between the gas and the path's start wasn't searched for in DFT.", "clusters": "A value “on a cluster” is the slab's in HSE06-D3(BJ), plus the named method's less HSE06-D3(BJ)'s on C14H22CoOSi, which is cut from each structure around the reacting atoms, with H on its 3 cut bonds. A gas is its own cluster. Those runs are our DFT code's, all-electron and scalar-relativistic, with the functionals in x2c-TZVPPall with added diffuse functions, and with no counterpoise correction. Whatever the cluster leaves out, such as most of a molecule's binding by dispersion, stays the hybrid's. As a test of the cut, the change from r²SCAN+rVV10 to HSE06-D3(BJ) in the barrier differs by 0.02 eV between cluster and slab, or 2% of that value.", "zero_point_terms": "They are harmonic, from the vibrations of 16 atoms at and around the reacting bonds, with all the others held. Each is for r²SCAN+rVV10's own states, and needn't suit a method whose value is between others. None is given for a value whose free molecule isn't wholly among those atoms.", "warnings": "The optimiser's points go through the program's interface for dynamics, which can warn of a trajectory's energy whenever the search jumps to an unrelated structure. A real change of electronic state at a given structure shows against its single point, and is then listed as a doubt."}, "known_errors": ["This sort of step missed our check against measurements. Against 4 measured apparent activation energies, of silanes with silica's OH and of water with Al–CH₃, with zero-point terms added, r²SCAN+rVV10 was off by 0.27 eV on average (31% of their mean size), and too low in 2. On the same structures the error was 0.26 eV (30%) in HSE06-D3(BJ), 0.28 eV (33%) in rev-vdW-DF2, 0.48 eV (56%) in RPBE. Of 5 differences over 0.3 eV between those cases, r²SCAN+rVV10 had the right sign in 3, and was off by 0.45 eV (55%) on average. One reference was measured in supercritical CO₂, and one is our slope through two measured rates. No barrier of a metal precursor, or on a nitride, was checked. As a rough test of energies, one molecule's ligand exchanges in r²SCAN+rVV10 released this share of a whole cycle's measured heat, which includes the film's condensation: 72% for Al₂O₃.", "In 97 random steps of this kind, searched with one potential, a second search with twice the tries found a path more than 0.1 eV lower, or one with no barrier, in 16, where barriers averaged 0.9 eV. Three slower ones hadn't ended, and neither search can find a mechanism that wasn't among its routes.", "On our structures, mostly of non-metals, VASP's single points repeated 133 of r²SCAN+rVV10's barriers to 0.008 eV on average (1% of their mean size), and 159 reaction energies to 0.012 eV (1%). A finer k-mesh moved such values by under 0.01 eV on average (under 1%), and by 0.17 eV at most.", "Energies are electronic ones, extrapolated to no smearing, with no zero-point, thermal or entropy terms and no spin–orbit coupling. They hold for this slab and coverage, and the slab's size wasn't varied for this case."], "doubts": ["Some of these results are doubtful; see the notes after them."], "reacting_bonds": {"site_and_mechanism": "at an OH bonded to one Si, with that group's own hydrogen", "bonds_to_form": ["H109–C114", "Co113–O105"], "bonds_to_break": ["O105–H109"], "bonds_free_to_break_or_stay": ["Co113–C114", "Co113–C115", "Co113–C118", "Co113–C119", "Co113–C120"]}, "outcome": "Two saddles were found on the path. The path's largest rise is from the path's start to the products apart.", "values": [{"quantity": "barrier", "definition": "The energy of saddle 2 less that of the path's start. It's the path's largest rise from a minimum to a later saddle.", "eV": {"r²SCAN+rVV10": 1.27, "HSE06-D3(BJ)": 1.28, "rev-vdW-DF2": 1.33, "RPBE": 1.79, "ωB97M-V on a cluster": 1.37}, "agreement": "The slab's 3 methods with dispersion span 0.06 eV, or 5% of r²SCAN+rVV10's value.", "zero_point_term_to_add_eV": {"r²SCAN+rVV10": -0.13}}, {"quantity": "saddle's energy from the gas", "definition": "The energy of saddle 2 less that of the reactants apart. It's negative where the saddle lies below the gas's level.", "eV": {"r²SCAN+rVV10": 0.37, "HSE06-D3(BJ)": 0.32, "rev-vdW-DF2": 0.53, "RPBE": 2.02, "ωB97M-V on a cluster": 0.42}, "agreement": "The slab's 3 methods with dispersion agree on the sign, and span 0.21 eV, or 57% of r²SCAN+rVV10's value. RPBE, without dispersion, has the same sign as r²SCAN+rVV10."}, {"quantity": "reverse barrier", "definition": "The energy of saddle 2 less that of the path's end. It's the largest such rise on the way back from the path's end.", "eV": {"r²SCAN+rVV10": 0.59, "HSE06-D3(BJ)": 0.51, "rev-vdW-DF2": 0.59, "RPBE": 0.67, "ωB97M-V on a cluster": 0.63}, "agreement": "The slab's 3 methods with dispersion span 0.08 eV, or 14% of r²SCAN+rVV10's value.", "zero_point_term_to_add_eV": {"r²SCAN+rVV10": -0.16}}, {"quantity": "largest rise", "definition": "Each method's own largest rise from one state to a later one, between the reactants and the products, among the states that it calculated. In r²SCAN+rVV10 it's from the path's start to the products apart.", "eV": {"r²SCAN+rVV10": 1.62, "HSE06-D3(BJ)": 1.28, "rev-vdW-DF2": 2.03, "RPBE": 2.02, "ωB97M-V on a cluster": null}, "agreement": "The slab's 3 methods with dispersion span 0.75 eV, or 46% of r²SCAN+rVV10's value."}, {"quantity": "adsorption energy", "definition": "The energy of the path's start less that of the reactants apart. It's negative where the gas binds, before it reacts. Only places near the reacting sites were searched.", "eV": {"r²SCAN+rVV10": -0.91, "HSE06-D3(BJ)": -0.96, "rev-vdW-DF2": -0.8, "RPBE": 0.23, "ωB97M-V on a cluster": -0.95}, "agreement": "The slab's 3 methods with dispersion agree on the sign, and span 0.16 eV, or 18% of r²SCAN+rVV10's value. RPBE, without dispersion, has the opposite sign to r²SCAN+rVV10."}, {"quantity": "reaction energy", "definition": "The energy of the products apart less that of the reactants apart. It's negative where the step releases energy. The surface after was relaxed from this path's end, and may not be in its lowest form.", "eV": {"r²SCAN+rVV10": 0.71, "HSE06-D3(BJ)": 0.12, "rev-vdW-DF2": 1.23, "RPBE": 1.03, "ωB97M-V on a cluster": null}, "agreement": "The slab's 3 methods with dispersion agree on the sign, and span 1.11 eV, or 156% of r²SCAN+rVV10's value. RPBE, without dispersion, has the same sign as r²SCAN+rVV10."}, {"quantity": "reaction energy to the lowest product found", "definition": "The same equation's energy, to the lowest product of a separate search over sites and conformers, which a learned potential proposed and DFT relaxed. No path to that product was calculated. This case's series take this value. Its route or site, before it relaxed: at an OH bonded to one Si, with that group's own hydrogen, from a start that also touches an OH bonded to one Si. In it O98 is bonded to Si74 and Co113; O105 is bonded to H109, Si81 and Co113; Co113 is bonded to O98, C136, C135, C130, O105, C134 and C131. It's the lower of the two in r²SCAN+rVV10, but in RPBE the product of the plain reaction energy lies lower.", "eV": {"r²SCAN+rVV10": 0.38, "HSE06-D3(BJ)": -0.2, "rev-vdW-DF2": 1.01, "RPBE": 1.1}, "agreement": "The slab's 3 methods with dispersion disagree on the sign, and span 1.21 eV, or 318% of r²SCAN+rVV10's value. RPBE, without dispersion, has the same sign as r²SCAN+rVV10."}, {"quantity": "reaction energy before anything leaves", "definition": "The energy of the path's end less that of the reactants apart.", "eV": {"r²SCAN+rVV10": -0.23, "HSE06-D3(BJ)": -0.19, "rev-vdW-DF2": -0.07, "RPBE": 1.36, "ωB97M-V on a cluster": -0.21}, "agreement": "The slab's 3 methods with dispersion agree on the sign, and span 0.16 eV, or 70% of r²SCAN+rVV10's value. RPBE, without dispersion, has the opposite sign to r²SCAN+rVV10."}, {"quantity": "desorption energy of what leaves", "definition": "The energy of the products apart less that of the path's end. It includes the surface's relaxation afterwards, and no barrier to it was searched for.", "eV": {"r²SCAN+rVV10": 0.94, "HSE06-D3(BJ)": 0.31, "rev-vdW-DF2": 1.3, "RPBE": -0.33, "ωB97M-V on a cluster": null}, "agreement": "The slab's 3 methods with dispersion agree on the sign, and span 0.99 eV, or 105% of r²SCAN+rVV10's value. RPBE, without dispersion, has the opposite sign to r²SCAN+rVV10."}], "rate_constants": {"about": "log₁₀ of rates in s⁻¹ over one saddle at one site, by harmonic transition-state theory. Each takes its method's energies, and r²SCAN+rVV10's quantum vibrations of the atoms that the zero-point terms cover, with those under 50 cm⁻¹ raised to that. The spread is that of the methods with dispersion. It isn't the whole error, since tunnelling, other paths, anharmonic motion and the other atoms' entropy are left out. None is given where a barrier is too low for the theory, or from a molecule that the method binds by under 3kT. They haven't been checked against measurements, and aren't rates of growth or etching.", "tables": [{"of": "From the path's start over saddle 2. The molecule can desorb instead, so this doesn't rank gases by how readily they react. The products lie above this saddle, so the whole step can be far slower.", "rates": [{"celsius": 100, "log10_per_second": {"r²SCAN+rVV10": -2.8, "HSE06-D3(BJ)": -3.0, "rev-vdW-DF2": -3.5, "RPBE": null, "ωB97M-V on a cluster": -4.1}, "spread_in_decades": 1.3}, {"celsius": 200, "log10_per_second": {"r²SCAN+rVV10": 0.5, "HSE06-D3(BJ)": 0.3, "rev-vdW-DF2": -0.1, "RPBE": null, "ωB97M-V on a cluster": -0.6}, "spread_in_decades": 1.1}, {"celsius": 300, "log10_per_second": {"r²SCAN+rVV10": 2.6, "HSE06-D3(BJ)": 2.5, "rev-vdW-DF2": 2.1, "RPBE": null, "ωB97M-V on a cluster": 1.7}, "spread_in_decades": 0.9}, {"celsius": 400, "log10_per_second": {"r²SCAN+rVV10": 4.1, "HSE06-D3(BJ)": 4.0, "rev-vdW-DF2": 3.7, "RPBE": null, "ωB97M-V on a cluster": 3.4}, "spread_in_decades": 0.7}]}, {"of": "Backwards from the path's end over saddle 2. The molecule can desorb instead, so this doesn't rank gases by how readily they react.", "rates": [{"celsius": 100, "log10_per_second": {"r²SCAN+rVV10": 6.7, "HSE06-D3(BJ)": 7.7, "rev-vdW-DF2": 6.6, "RPBE": null, "ωB97M-V on a cluster": null}}, {"celsius": 200, "log10_per_second": {"r²SCAN+rVV10": 8.0, "HSE06-D3(BJ)": 8.8, "rev-vdW-DF2": 7.9, "RPBE": null, "ωB97M-V on a cluster": null}}, {"celsius": 300, "log10_per_second": {"r²SCAN+rVV10": 8.8, "HSE06-D3(BJ)": 9.5, "rev-vdW-DF2": 8.8, "RPBE": null, "ωB97M-V on a cluster": null}}, {"celsius": 400, "log10_per_second": {"r²SCAN+rVV10": 9.4, "HSE06-D3(BJ)": 10.0, "rev-vdW-DF2": 9.4, "RPBE": null, "ωB97M-V on a cluster": null}}]}]}, "notes": ["In HSE06-D3(BJ) the atoms' moments differ much from r²SCAN+rVV10's in saddle 1.", "ωB97M-V on a cluster gave no energy for saddle 1 and the surface after the step. A closed shell or a doublet on the cluster can't stand for the slab's spin."], "states": {"about": "All of these are r²SCAN+rVV10's, unless a key names another method. An atom's number is its place in the cell, and a bonded neighbour is any atom within about 1.3 times the sum of the covalent radii, which at a saddle can be a mere contact. Energies count from the surface before the step, with any arriving gas far away. An imaginary wavenumber is from DFT's curvature along a direction that the optimiser's model gave, so its size is a lower limit. Stiff vibrations are the harmonic ones above 1300 cm⁻¹, of the atoms around the reacting bonds alone. Atoms' moments are Hirshfeld's. A slab's gap and edges are those of the whole thin slab at its k-points, surface states and underside included, so they aren't the material's own. Where a molecule has no bound empty level, its LUMO is a state of its box. The dipole is the whole cell's, and is positive where its positive end is on top.", "in_order": [{"state": "the surface before the step", "is": "a minimum", "lengths_Å": {"O105–H109": 0.96}, "stiff_vibrations_per_cm": [3799], "bonded_neighbours_Å": {"O105": "H109 0.96, Si81 1.63", "H109": "O105 0.96"}, "bader_charges_e": {"O105": -1.45, "H109": 0.62}, "gap_eV": {"r²SCAN+rVV10": 6.72, "HSE06-D3(BJ)": 7.77}, "band_edges_from_the_vacuum_eV": {"r²SCAN+rVV10": {"highest_filled": -8.31, "lowest_empty": -1.59}, "HSE06-D3(BJ)": {"highest_filled": -9.17, "lowest_empty": -1.4}}, "dipole_e_Å": -0.08}, {"state": "the arriving gas", "is": "a molecule of CoC₁₄H₁₈", "lengths_Å": {"Co113–C114": 2.11, "Co113–C115": 2.08, "Co113–C118": 2.13, "Co113–C119": 2.06, "Co113–C120": 2.09}, "bonded_neighbours_Å": {"Co113": "10 C at 2.05 to 2.13", "C114": "H121 1.08, C120 1.40, C115 1.44, Co113 2.11", "C115": "C118 1.43, C114 1.44, C116 1.50, Co113 2.08", "C118": "H127 1.08, C119 1.42, C115 1.43, Co113 2.13", "C119": "H128 1.08, C118 1.42, C120 1.44, Co113 2.06", "C120": "H129 1.08, C114 1.40, C119 1.44, Co113 2.09"}, "bader_charges_e": {"Co113": 0.78, "C114": -0.12, "C115": -0.12, "C118": -0.11, "C119": -0.13, "C120": -0.11}, "moments_muB": {"molecule": 1.0, "Co113": 0.82}, "homo_lumo_gap_eV": {"r²SCAN+rVV10": 0.92, "HSE06-D3(BJ)": 2.44}}, {"state": "the path's start", "is": "a minimum", "energy_eV": -0.91, "lengths_Å": {"H109–C114": 2.44, "Co113–O105": 3.62, "O105–H109": 0.97, "Co113–C114": 2.14, "Co113–C115": 2.11, "Co113–C118": 2.1, "Co113–C119": 2.1, "Co113–C120": 2.05}, "bonded_neighbours_Å": {"O105": "H109 0.97, Si81 1.62", "H109": "O105 0.97", "Co113": "10 C at 2.05 to 2.14", "C114": "H121 1.08, C115 1.42, C120 1.43, Co113 2.14", "C115": "C114 1.42, C118 1.45, C116 1.49, Co113 2.11", "C118": "H127 1.08, C119 1.41, C115 1.45, Co113 2.10", "C119": "H128 1.08, C118 1.41, C120 1.43, Co113 2.10", "C120": "H129 1.08, C114 1.43, C119 1.43, Co113 2.05"}, "bader_charges_e": {"O105": -1.47, "H109": 0.61, "Co113": 0.76, "C114": -0.13, "C115": -0.11, "C118": -0.13, "C119": -0.1, "C120": -0.13, "sum over the atoms from the gas": 0.07}, "moments_muB": {"cell": 1.0, "Co113": 0.82}, "gap_eV": {"r²SCAN+rVV10": 0.95, "HSE06-D3(BJ)": 2.44}, "dipole_e_Å": 0.36}, {"state": "saddle 1", "is": "a saddle", "energy_eV": 0.26, "lengths_Å": {"H109–C114": 1.96, "Co113–O105": 2.44, "O105–H109": 0.98, "Co113–C114": 2.97, "Co113–C115": 2.66, "Co113–C118": 2.11, "Co113–C119": 2.06, "Co113–C120": 2.67}, "angles_deg": {"O105–H109–C114": 150, "Co113–C114–H109": 59, "H109–O105–Co113": 88, "C114–Co113–O105": 63, "C115–Co113–O105": 77, "C118–Co113–O105": 109, "C119–Co113–O105": 108, "C120–Co113–O105": 77}, "imaginary_wavenumber_per_cm": 96, "bonded_neighbours_Å": {"O105": "H109 0.98, Si81 1.63", "H109": "O105 0.98", "Co113": "C130 2.04, C119 2.06, C136 2.06, C134 2.10, C135 2.10, C118 2.11, C131 2.13", "C114": "H121 1.08, C120 1.39, C115 1.43", "C115": "C118 1.41, C114 1.43, C116 1.49", "C118": "H127 1.08, C115 1.41, C119 1.44, Co113 2.11", "C119": "H128 1.08, C120 1.43, C118 1.44, Co113 2.06", "C120": "H129 1.08, C114 1.39, C119 1.43"}, "bader_charges_e": {"O105": -1.48, "H109": 0.62, "Co113": 0.84, "C114": -0.14, "C115": -0.07, "C118": -0.15, "C119": -0.16, "C120": -0.07}, "moments_muB": {"cell": 1.0, "Co113": 0.86}, "gap_eV": {"r²SCAN+rVV10": 0.86, "HSE06-D3(BJ)": 2.35}, "dipole_e_Å": 0.08}, {"state": "intermediate 1", "is": "a minimum", "energy_eV": 0.13, "lengths_Å": {"H109–C114": 1.89, "Co113–O105": 2.04, "O105–H109": 1.0, "Co113–C114": 3.27, "Co113–C115": 2.91, "Co113–C118": 2.14, "Co113–C119": 2.13, "Co113–C120": 2.9}}, {"state": "saddle 2", "is": "a saddle", "energy_eV": 0.37, "lengths_Å": {"H109–C114": 1.36, "Co113–O105": 1.96, "O105–H109": 1.28, "Co113–C114": 3.11, "Co113–C115": 2.76, "Co113–C118": 2.14, "Co113–C119": 2.29, "Co113–C120": 2.92}, "angles_deg": {"O105–H109–C114": 158, "Co113–C114–H109": 49, "H109–O105–Co113": 96, "C114–Co113–O105": 56, "C115–Co113–O105": 72, "C118–Co113–O105": 101, "C119–Co113–O105": 98, "C120–Co113–O105": 71}, "imaginary_wavenumber_per_cm": 1048, "bonded_neighbours_Å": {"O105": "Si81 1.62, Co113 1.96", "H109": "C114 1.36", "Co113": "O105 1.96, C135 2.02, C130 2.06, C134 2.06, C136 2.09, C131 2.10, C118 2.14, C119 2.29", "C114": "H121 1.08, H109 1.36, C115 1.44, C120 1.45", "C115": "C118 1.40, C114 1.44, C116 1.49", "C118": "H127 1.08, C115 1.40, C119 1.45, Co113 2.14", "C119": "H128 1.08, C120 1.38, C118 1.45, Co113 2.29", "C120": "H129 1.08, C119 1.38, C114 1.45"}, "bader_charges_e": {"O105": -1.45, "H109": 0.43, "Co113": 0.9, "C114": -0.23, "C115": -0.03, "C118": -0.17, "C119": -0.12, "C120": -0.05}, "moments_muB": {"cell": 1.0, "Co113": 0.88}, "gap_eV": {"r²SCAN+rVV10": 1.34, "HSE06-D3(BJ)": 2.77}, "dipole_e_Å": 0.27}, {"state": "the path's end", "is": "a minimum", "energy_eV": -0.23, "lengths_Å": {"H109–C114": 1.09, "Co113–O105": 1.91, "O105–H109": 2.18, "Co113–C114": 2.96, "Co113–C115": 2.19, "Co113–C118": 2.07, "Co113–C119": 2.71, "Co113–C120": 3.14}, "bonded_neighbours_Å": {"O105": "Si81 1.59, Co113 1.91", "H109": "C114 1.09", "Co113": "O105 1.91, C135 2.05, C118 2.07, C130 2.11, C134 2.11, C136 2.13, C131 2.14, C115 2.19", "C114": "H109 1.09, H121 1.10, C120 1.49, C115 1.51", "C115": "C118 1.40, C116 1.50, C114 1.51, Co113 2.19", "C118": "H127 1.08, C115 1.40, C119 1.47, Co113 2.07", "C119": "H128 1.08, C120 1.35, C118 1.47", "C120": "H129 1.08, C119 1.35, C114 1.49"}, "bader_charges_e": {"O105": -1.49, "H109": 0.08, "Co113": 0.94, "C114": 0.01, "C115": -0.09, "C118": -0.13, "C119": -0.06, "C120": -0.04}, "moments_muB": {"cell": 1.0, "Co113": 0.96}, "gap_eV": {"r²SCAN+rVV10": 1.81, "HSE06-D3(BJ)": 3.31}, "dipole_e_Å": 0.63}, {"state": "the surface after the step", "is": "a minimum", "lengths_Å": {"Co113–O105": 1.83}, "bonded_neighbours_Å": {"O105": "Si81 1.61, Co113 1.83", "Co113": "O105 1.83, C136 2.09, C130 2.12, C135 2.17, C131 2.24, C134 2.25"}, "bader_charges_e": {"O105": -1.51, "Co113": 1.03}, "moments_muB": {"cell": 3.0, "Co113": 2.51}, "gap_eV": {"r²SCAN+rVV10": 1.48, "HSE06-D3(BJ)": 3.32}, "band_edges_from_the_vacuum_eV": {"r²SCAN+rVV10": {"highest_filled": -5.53, "lowest_empty": -4.05}, "HSE06-D3(BJ)": {"highest_filled": -6.12, "lowest_empty": -2.8}}, "dipole_e_Å": 0.35}, {"state": "the leaving gas", "is": "a molecule of C₇H₁₀", "lengths_Å": {"H109–C114": 1.1}, "bonded_neighbours_Å": {"H109": "C114 1.10", "C114": "H109 1.10, H121 1.10, C120 1.50, C115 1.50", "C115": "C118 1.35, C116 1.49, C114 1.50", "C118": "H127 1.08, C115 1.35, C119 1.46", "C119": "H128 1.08, C120 1.35, C118 1.46", "C120": "H129 1.08, C119 1.35, C114 1.50"}, "bader_charges_e": {"H109": 0.02, "C114": 0.01, "C115": -0.04, "C118": -0.05, "C119": -0.04, "C120": -0.05}, "homo_lumo_gap_eV": {"r²SCAN+rVV10": 3.97, "HSE06-D3(BJ)": 4.78}}]}, "structures": {"about": "Positions in Å of the reacting groups and the atoms that hold them, with the vacuum along +z. The slab is periodic in its plane, so two bonded atoms may be printed a cell apart. The minima and saddles are r²SCAN+rVV10's.", "the path's start": "Si81 5.06 12.32 12.75; O105 4.92 11.53 14.16; H109 4.97 12.04 14.98; Co113 4.88 13.65 17.10; C114 5.91 11.78 17.21; C115 6.81 12.82 16.85; C116 7.77 12.82 15.70; C117 9.10 12.18 16.10; C118 6.81 13.79 17.92; C119 5.90 13.37 18.91; C120 5.29 12.16 18.44; H121 5.72 10.88 16.65; H122 7.94 13.84 15.35; H123 7.34 12.26 14.86; H124 9.79 12.18 15.26; H125 9.57 12.72 16.93; H126 8.95 11.14 16.42; H127 7.39 14.70 17.94; H128 5.64 13.89 19.82; H129 4.52 11.60 18.95; C130 3.44 15.14 17.54; C131 4.32 15.61 16.55; C132 5.13 16.86 16.59; C133 4.40 18.04 15.96; C134 4.23 14.70 15.43; C135 3.26 13.70 15.73; C136 2.85 13.92 17.08; H137 3.30 15.57 18.52; H138 5.38 17.09 17.63; H139 6.07 16.70 16.06; H140 3.45 18.24 16.48; H141 4.17 17.84 14.91; H142 5.00 18.95 16.00; H143 4.78 14.81 14.50; H144 2.96 12.87 15.09; H145 2.15 13.30 17.63", "saddle 1": "Si81 5.09 12.31 12.78; O105 4.82 11.64 14.24; H109 5.47 11.02 14.63; Co113 4.91 12.87 16.34; C114 6.71 10.53 16.07; C115 7.34 11.81 16.19; C116 8.51 12.27 15.38; C117 9.82 11.66 15.88; C118 6.75 12.47 17.28; C119 5.69 11.64 17.79; C120 5.70 10.43 17.03; H121 7.01 9.77 15.36; H122 8.57 13.36 15.41; H123 8.36 12.00 14.33; H124 10.66 11.99 15.26; H125 10.02 11.94 16.91; H126 9.78 10.57 15.83; H127 7.11 13.39 17.73; H128 5.17 11.77 18.73; H129 5.03 9.59 17.17; C130 4.06 14.28 17.56; C131 4.66 14.99 16.48; C132 5.70 16.06 16.57; C133 5.08 17.46 16.53; C134 4.07 14.49 15.29; C135 3.04 13.54 15.64; C136 3.04 13.40 17.04; H137 4.32 14.40 18.60; H138 6.27 15.93 17.49; H139 6.40 15.95 15.74; H140 4.38 17.60 17.35; H141 4.53 17.60 15.59; H142 5.85 18.23 16.60; H143 4.33 14.80 14.29; H144 2.47 12.93 14.95; H145 2.41 12.74 17.62", "saddle 2": "Si81 5.12 12.28 12.86; O105 4.96 11.62 14.32; H109 5.82 10.80 14.79; Co113 4.79 12.69 15.96; C114 6.61 10.18 15.71; C115 7.25 11.44 16.03; C116 8.44 12.00 15.34; C117 9.75 11.40 15.87; C118 6.50 12.04 17.05; C119 5.46 11.11 17.47; C120 5.57 9.97 16.69; H121 7.15 9.38 15.21; H122 8.46 13.09 15.47; H123 8.37 11.81 14.27; H124 10.61 11.81 15.34; H125 9.87 11.61 16.94; H126 9.76 10.31 15.74; H127 6.82 12.92 17.59; H128 4.79 11.24 18.30; H129 4.91 9.11 16.73; C130 4.15 14.00 17.42; C131 4.75 14.76 16.35; C132 5.90 15.70 16.48; C133 5.42 17.14 16.73; C134 4.05 14.45 15.18; C135 2.99 13.51 15.52; C136 3.02 13.29 16.91; H137 4.50 13.99 18.44; H138 6.55 15.39 17.30; H139 6.50 15.67 15.56; H140 4.83 17.20 17.64; H141 4.80 17.48 15.90; H142 6.27 17.82 16.82; H143 4.27 14.83 14.19; H144 2.34 12.99 14.82; H145 2.39 12.61 17.47", "the path's end": "Si81 5.05 12.32 12.86; O105 4.80 11.66 14.28; H109 6.20 10.07 14.80; Co113 4.96 12.65 15.91; C114 6.61 10.19 15.81; C115 6.89 11.64 16.13; C116 8.05 12.36 15.51; C117 9.40 11.82 16.00; C118 6.27 11.92 17.34; C119 5.49 10.75 17.77; C120 5.67 9.75 16.88; H121 7.55 9.62 15.84; H122 7.99 13.43 15.73; H123 8.00 12.26 14.43; H124 10.22 12.38 15.54; H125 9.49 11.91 17.09; H126 9.53 10.77 15.74; H127 6.55 12.73 18.00; H128 4.86 10.73 18.64; H129 5.18 8.79 16.89; C130 4.37 14.00 17.41; C131 5.05 14.74 16.37; C132 6.25 15.60 16.55; C133 5.87 17.02 16.97; C134 4.33 14.54 15.19; C135 3.22 13.65 15.49; C136 3.22 13.38 16.88; H137 4.68 13.96 18.45; H138 6.92 15.17 17.30; H139 6.81 15.64 15.61; H140 5.31 17.02 17.90; H141 5.25 17.49 16.20; H142 6.76 17.64 17.10; H143 4.58 14.93 14.22; H144 2.57 13.19 14.76; H145 2.53 12.73 17.40"}, "notes_on_the_results": {"doubts": ["The program warned of the electronic state or energy of the lowest product (changed spin).", "The program warned of the lowest product in HSE06-D3(BJ) (dispersion reference change).", "The total spin changes between the path's end and the products apart. The crossing between the spin states wasn't calculated, and may lie higher or slow the step.", "The program warned of the electronic state or energy of the surface after the step (changed spin)."]}, "run_times": ["search for the step's paths with the learned potential PET-MAD and D3(BJ) (145 atoms): 7,045 s on 16 vCPUs (AMD EPYC).", "first guesses at the step's saddles with the learned potential PET-MAD and D3(BJ) (145 atoms): 693 s on 16 vCPUs (AMD EPYC).", "searches for saddles and their ends with a learned potential, and not DFT, 3 runs (145 atoms): 32 to 460 s each on one shared H100.", "turning groups about their bonds, with no energies: 4 s on 4 vCPUs (Intel Xeon).", "relaxations with a learned potential, and not DFT, 2 runs (128 to 145 atoms): 49 to 51 s each on one shared H100.", "checks of the proposed structures with the learned potential PET-MAD and D3(BJ), 2 runs (145 atoms): 164 to 462 s each on 8 vCPUs (AMD EPYC, Intel Xeon).", "r²SCAN+rVV10 relaxation in our DFT code, with the learned potential PET-MAD choosing the steps, 10 runs (112 to 145 atoms): 40 to 1,543 s each on 16 vCPUs (AMD EPYC, Intel Xeon).", "r²SCAN+rVV10 single point in our DFT code, with a search for lower electronic states, 15 runs (112 to 145 atoms): 43 to 546 s each on 16 vCPUs (AMD EPYC, AMD EPYC 9755, Intel Xeon, Intel Xeon 6975P-C).", "r²SCAN+rVV10 relaxation of a molecule in our DFT code, with the learned potential PET-MAD choosing the steps (33 atoms): 853 s on 16 vCPUs (Intel Xeon).", "r²SCAN+rVV10 single point of a molecule in our DFT code, with a search for lower electronic states (33 atoms): 47 s on 16 vCPUs (AMD EPYC).", "r²SCAN+rVV10 search for saddles and their ends in our DFT code, with the learned potential PET-MAD choosing the steps, 3 runs (145 atoms): 2,988 to 7,551 s each on 16 vCPUs (AMD EPYC, Intel Xeon).", "search for the lowest product with the learned potential PET-MAD and D3(BJ) (145 atoms): 836 s on 16 vCPUs (AMD EPYC).", "r²SCAN+rVV10 relaxation of a molecule in our DFT code, with the learned potential PET-MAD choosing the steps, 2 runs (17 atoms): 30 to 47 s each on 8 vCPUs (AMD EPYC, Intel Xeon).", "r²SCAN+rVV10 single point of a molecule in our DFT code, with a search for lower electronic states, 2 runs (17 atoms): 37 to 75 s each on 8 vCPUs (AMD EPYC, Intel Xeon).", "rev-vdW-DF2 single point in our DFT code, with a search for lower electronic states, 2 runs (112 to 128 atoms): 34 to 169 s each on 16 vCPUs (AMD EPYC, Intel Xeon 6975P-C).", "RPBE single point in our DFT code, with a search for lower electronic states, 2 runs (112 to 128 atoms): 29 to 117 s each on 16 vCPUs (AMD EPYC, Intel Xeon 6975P-C).", "HSE06-D3(BJ) single point in our DFT code, with a search for lower electronic states (128 atoms): 35 s on one H100.", "ωB97M-V single point in our DFT code, with a search for lower electronic states (128 atoms): 73 s on one H100.", "rev-vdW-DF2 single point of a molecule in our DFT code, with a search for lower electronic states (33 atoms): 38 s on 16 vCPUs (AMD EPYC).", "RPBE single point of a molecule in our DFT code, with a search for lower electronic states (33 atoms): 37 s on 16 vCPUs (Intel Xeon 6975P-C).", "HSE06-D3(BJ) single point of a molecule in our DFT code, with a search for lower electronic states (33 atoms): 14 s on one H100.", "rev-vdW-DF2 single point of a molecule in our DFT code, with a search for lower electronic states (17 atoms): 33 s on 8 vCPUs (Intel Xeon).", "RPBE single point of a molecule in our DFT code, with a search for lower electronic states (17 atoms): 15 s on 8 vCPUs (AMD EPYC).", "HSE06-D3(BJ) single point of a molecule in our DFT code, with a search for lower electronic states (17 atoms): 46 s on 8 vCPUs (Intel Xeon).", "HSE06-D3(BJ) single point in our DFT code, with a search for lower electronic states (112 atoms): 18 s on one H200.", "rev-vdW-DF2 single points on 5 structures in our DFT code, with a search for lower electronic states (145 atoms): 575 s on 16 vCPUs (Intel Xeon 6975P-C).", "RPBE single points on 5 structures in our DFT code, with a search for lower electronic states (145 atoms): 505 s on 16 vCPUs (Intel Xeon 6975P-C).", "HSE06-D3(BJ) single points on 5 structures in our DFT code, with a search for lower electronic states (145 atoms): 136 s on one H100.", "r²SCAN+rVV10 force constants by finite differences in our DFT code, 7 runs (33 to 145 atoms): 117 to 3,372 s each on 16 vCPUs (AMD EPYC, AMD EPYC 9755, Intel Xeon, Intel Xeon 6975P-C).", "r²SCAN+rVV10 force constants by finite differences in our DFT code (17 atoms): 287 s on 8 vCPUs (AMD EPYC).", "single points of a molecule or a capped cluster in HSE06-D3(BJ), ωB97M-V, r²SCAN+rVV10, in a triple-zeta basis, in our DFT code, 3 runs (6 to 33 atoms): 5 to 340 s each on 8 vCPUs (AMD EPYC, Intel Xeon).", "single points of a molecule or a capped cluster in HSE06-D3(BJ), ωB97M-V, r²SCAN+rVV10, in a triple-zeta basis, in our DFT code, 3 runs (39 atoms): 313 to 330 s each on 16 vCPUs (AMD EPYC 9755, Intel Xeon 6975P-C)."]}